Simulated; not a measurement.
{"formula": "MnGeO4", "space_group": "Cmmm", "property": "surface energy and band edges", "of": {"face": "(0 1 0)", "termination": "O, with MnGeO2 at 1.22 Å beneath it as cut"}, "method": {"name": "r²SCAN+U (U = 1.7 eV on Mn) on a slab, with HSE06 for the band edges that are marked so", "program": "dft", "known_error": "Magnets with a gap are untested, and on ten faces of other crystals ionisation energies were on average 0.8 eV too low in r²SCAN and 0.4 eV off in HSE06, and up to 1.7 and 1.1 too low. No slab in those tests had a U."}, "notes": ["The slab was started in the crystal's magnetic order, and no other was tried at the face.", "The band edges are the crystal's own, and leave out the face's states in the gap.", "The moments are sizes, for each element's outermost atoms, however deep those lie. Each is within a sphere whose radius is about 0.4 of its atom's shortest bond, so a change in that bond at the face changes the value by that alone.", "The cut breaks 11.2 Ge–O (1.91 Å) bonds per nm², for the two new faces together.", "With a U, the d or f electrons at a face may have several states, and no other was sought.", "The slab is bare and stoichiometric. A learned potential (PET-OMat) chose its cut and starting positions, from which r²SCAN+U relaxed it, with its middle held. A reconstruction may have been missed.", "The remaining notes are on the crystal's structure and ground state.", "In our tests on oxides, the gap in r²SCAN with a U missed measured ones by 0.5 eV on average, and was about as often too wide as too narrow.", "r²SCAN+U can choose the wrong magnetic order, or give one to a crystal that really has none."], "structure": {"cell": {"a": 6.216, "b": 6.245, "c": 2.875}, "sites": [["Mn", "2a", 0, 0, 0], ["Ge", "2c", 0.5, 0, 0.5], ["O", "4g", 0.3064, 0, 0], ["O", "4j", 0, 0.1948, 0.5]], "relaxed_in": "r²SCAN+U (U = 1.7 eV on Mn)", "starting_structure": "a guess, made by putting other elements into another crystal's structure, and relaxing or resizing it with learned potentials", "slab": {"atoms": 36, "thickness_A": 18.7, "surface_cell": {"a": 2.88, "b": 6.22, "gamma": 90.0}}}, "values": {"surface_energy_J_per_m2": 1.08, "ionisation_energy_eV": 7.97, "electron_affinity_eV": 6.96, "ionisation_energy_hse06_eV": 8.89, "electron_affinity_hse06_eV": 6.73, "gap_at_face_eV": 0.45, "filled_surface_states_above_valence_top_eV": 0.56, "tensile_surface_stress_averaged_over_directions_N_per_m": 1.9, "outer_atoms_move_out_from_slab_middle_A": {"O": 0.01}, "moment_within_spheres_of_topmost_atoms_μB": {"Mn": 2.54}, "their_moment_within_spheres_in_the_crystal_μB": {"Mn": 2.57}}, "ground_state": {"method": "r²SCAN+U", "program": "dft", "energy_above_hull_meV_per_atom": 0, "magnetic_order": "antiferromagnetic"}, "run_times": {"this_property": ["The learned potential PET-OMat, first guess at the structure, which DFT may not use (12 atoms): 9 s on 4 vCPUs (AMD EPYC).", "The learned potential PET-OMat, screening and relaxations of candidate slabs, 3 runs (at most 96 atoms): from 38 s (1 face) to 6.5 min (13 faces) on 16 vCPUs, summing to 8.8 min.", "r²SCAN+U relaxation in a fixed cell, 6 runs (spin-polarised, cell with vacuum): from 15 s (24 atoms, 18 k-points, 5 steps) to 2.5 min (60 atoms, 24 k-points, 6 steps) on 16 vCPUs (Intel Xeon), summing to 5.0 min.", "r²SCAN+U single point, 8 runs (spin-polarised, cell with vacuum): from 18 s (24 atoms, 50 k-points) to 79 s (36 atoms, 50 k-points) on 16 vCPUs (Intel Xeon), summing to 6.9 min.", "r²SCAN+U single point, 6 runs (spin-polarised): from 7 s (12 atoms, 126 k-points) to 40 s (12 atoms, 300 k-points) on 4 vCPUs (Intel Xeon), summing to 2.8 min.", "r²SCAN+U single point with band energies, 3 runs (bands at 34 k-points, spin-polarised, cell with vacuum): from 55 s (36 atoms, 50 k-points) to 2.0 min (60 atoms, 40 k-points) on 16 vCPUs (Intel Xeon), summing to 3.8 min.", "r²SCAN+U single point with band energies (12 atoms, 72 k-points, bands at 1 k-point, spin-polarised): 6 s on 4 vCPUs (Intel Xeon).", "HSE06 single point, 4 runs (spin-polarised): from 27 s (12 atoms, 72 k-points) to 8.5 min (36 atoms, 12 k-points, cell with vacuum) on 16 vCPUs (Intel Xeon), summing to 15 min.", "Together these used 11 vCPU-hours.", "These runs were for 3 cuts of its faces together."]}}